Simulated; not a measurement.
{"title": "On amorphous AlOF, one Al atom takes 1 C₂H₅ in exchange for the surface's halide", "sort": "ligand exchange", "process": "A model of a step in thermal atomic layer etching. Materials and reagents are varied systematically, so this pair needn't be a known or workable etch.", "surface": "amorphous AlOF. The reacting atom is one of the top Al atoms, chosen for its bonds to F. As prepared it has 4 F and 2 O as neighbours, of which 1 F is terminal. But the starting surface here is a rebuilt form that a search found, 0.21 eV below the prepared one in r²SCAN+rVV10, in which the Al atom has 4 F and 2 O as neighbours. An O and an F have also traded sites about 5 Å from that atom, which gives 0.05 eV of that gain.", "notation": "Each energy is that of its equation's right side less the left, so it's negative where energy is released. What isn't in square brackets is a gas.", "series": [{"series": "On fluorides and fluorinated surfaces, a metal atom takes 1 C₂H₅ in exchange for the surface's halide", "what_changes": "the surface", "here": "amorphous AlOF"}, {"series": "On amorphous AlOF, one Al atom takes 1 of an anionic ligand in exchange for the surface's halide", "what_changes": "the ligand", "here": "C₂H₅"}, {"series": "On amorphous AlOF, one Al atom takes one C₂H₅ after another", "what_changes": "their number", "here": 1}], "method": {"slab": "The slab is the lowest of 16 melts that were quenched within about 25 ps by the learned potential PET-MAD with D3(BJ). Both its sides were relaxed in r²SCAN+rVV10 before its lowest atoms were held. For this record DFT relaxed all but the 50 held atoms of the slab's 108 (Al₃₆O₃₆F₃₆), in a periodic cell of 11.80 by 11.80 Å at 90° (1.39 nm²) that is 30 Å high.", "dft": "Plane-wave PAW DFT in our DFT code, with a cutoff of 570 eV (around which the plane waves fade out), the Γ point alone, Gaussian smearing of 0.02 eV and a dipole correction. Each gas is one molecule in a box, at the same cutoff. Structures were converged on r²SCAN+rVV10's own forces, to 0.03 eV/Å unless a doubt says otherwise, by our optimiser, in which a learned potential only chooses the next point. Each energy is then a single point with a search for lower electronic states, magnetic ones included. The values in HSE06-D3(BJ), rev-vdW-DF2, RPBE and ωB97M-V are such single points on r²SCAN+rVV10's structures, and not those methods' own minima or saddles. RPBE has no dispersion term, so can put a state that dispersion binds, as it does a large adsorbed molecule, far too high.", "search": "Each changed surface was searched with the potential PET-MAD-S 1.6, learned from r²SCAN without spin, with D3(BJ) added, in 432 to 672 relaxations from random starts, short hot dynamics, ligands placed anew and hops of anions. Only forms in which every ligand is whole and bonded to the reacting atom, and no other metal atom has moved by over 1.6 Å, were counted. Those counts include a deeper search, from new starts and with more moves of anions, for the starting surface, the surface with 1 C₂H₅ on its Al atom and 1 F fewer and the surface without its Al atom and 3 F. The prepared surface stays the start unless DFT puts another form over 0.1 eV lower. A further search began from a form of the state before that DFT had relaxed. The vacancy was also searched without the limit on moves. More starts were then made from these states' forms and their relatives' (with other ligands, or more or fewer, on this slab or a like one), and most were first relaxed and ranked with a second learned potential. Such a start led DFT to the given form of [the starting surface], [the surface with 1 C₂H₅ on its Al atom and 1 F fewer], [the surface without its Al atom and 3 F] and [the surface without its Al atom and 3 F, with its other metal atoms free to change sites]. This record's counts and times leave out that ranking, and the starts that weren't kept. Molecules' shapes and spins were searched with the learned potential OrbMol-v2. DFT relaxed the lowest one or few of each, and its own lowest is given. A lower form may exist."}, "known_errors": ["This sort missed our check against the temperatures at which chlorosilanes and TiCl₄ begin to etch fluoride powders, which tests only an order. Over 17 cases, the energy of an atom's whole removal from one flat face in r²SCAN+rVV10 put 28 of 38 like pairs (74%) in the measured order, where the mark was 75% and chance gives 50%. Those cases rest on seven slabs, and no other ligand or sort of surface was tested.", "A search with twice the effort and another seed led DFT to a form of one of the changed surfaces over 0.1 eV lower in 11 of 46 repeated cases (by up to 1.33 eV). Those repeats were made without any deeper search. On halides, slabs with 1.5 to 2.1 times the atoms changed 12 cases' energies by 0.076 eV on average (2.1% of their mean size), and by at most 0.22. VASP, on the same structures and where it found the same total moments, changed 26 cases' energies by 0.035 eV on average (1.3% of their mean size), and by at most 0.18. A finer k-mesh changed 24 cases' energies by 0.007 eV on average (0.2% of their mean size), and by at most 0.08.", "With two or more ligands on the atom, one search alone can miss a far lower form. ", "Molecules and crystals passed our check of the changes between like cases, against measured or tabulated enthalpies, which include the vibrations that these energies lack. r²SCAN+rVV10's mean errors, with their shares of the enthalpies' mean size, were 0.17 eV (5%) for 19 sublimations of halides, 0.10 eV (9%) for 13 gaseous dimers and adducts, 0.31 eV (33%) for 9 gas reactions that each exchange two to four F for Cl (half of it from InF₃ alone) and 0.33 eV (35%) for 4 reactions that form gaseous acetylacetonates. In the first two groups its values mostly lie above the enthalpies. On r²SCAN+rVV10's structures the four shares were 4, 8, 50 and 52% in HSE06-D3(BJ); 11, 10, 39 and 46% in rev-vdW-DF2; 43, 42, 41 and 53% in RPBE; 4, 5, 35 and 24% in ωB97M-V.", "Energies are electronic ones, extrapolated to no smearing, with no zero-point, thermal or entropy terms and no spin–orbit coupling. They hold for this slab and coverage, and the slab's size wasn't varied for this case.", "These are differences between minima. No barrier was calculated, nor any decomposition of the ligands, and each gas is the one written molecule, though some would condense or form larger ones."], "doubts": ["An amorphous surface has many unlike sites, and this is one site of one small model."], "values": [{"quantity": "energy to take up the last ligand from its acid", "definition": "[the starting surface] + C₂H₆ → [the surface with 1 C₂H₅ on its Al atom and 1 F fewer] + HF", "eV": {"r²SCAN+rVV10": 2.19, "HSE06-D3(BJ)": 1.99, "rev-vdW-DF2": 2.05, "RPBE": 2.32, "ωB97M-V": 2.06}, "agreement": "The 4 methods with dispersion agree on the sign, and span 0.20 eV, or 9% of r²SCAN+rVV10's value. RPBE, without dispersion, has the same sign as r²SCAN+rVV10."}, {"quantity": "energy for the atom to leave with its ligands", "definition": "[the surface with 1 C₂H₅ on its Al atom and 1 F fewer] → [the surface without its Al atom and 3 F] + AlF₂(C₂H₅)", "eV": {"r²SCAN+rVV10": 5.25, "HSE06-D3(BJ)": 4.98, "rev-vdW-DF2": 4.3, "RPBE": 2.22, "ωB97M-V": 5.14}, "agreement": "The 4 methods with dispersion agree on the sign, and span 0.95 eV, or 18% of r²SCAN+rVV10's value. RPBE, without dispersion, has the same sign as r²SCAN+rVV10."}, {"quantity": "energy for the atom to leave as its plain halide", "definition": "[the starting surface] → [the surface without its Al atom and 3 F] + AlF₃", "eV": {"r²SCAN+rVV10": 5.57, "HSE06-D3(BJ)": 5.24, "rev-vdW-DF2": 4.59, "RPBE": 2.79, "ωB97M-V": 5.41}, "agreement": "The 4 methods with dispersion agree on the sign, and span 0.98 eV, or 18% of r²SCAN+rVV10's value. RPBE, without dispersion, has the same sign as r²SCAN+rVV10."}, {"quantity": "energy of the whole removal from this site", "definition": "[the starting surface] + C₂H₆ → [the surface without its Al atom and 3 F] + AlF₂(C₂H₅) + HF", "eV": {"r²SCAN+rVV10": 7.44, "HSE06-D3(BJ)": 6.97, "rev-vdW-DF2": 6.35, "RPBE": 4.54, "ωB97M-V": 7.2}, "agreement": "The 4 methods with dispersion agree on the sign, and span 1.09 eV, or 15% of r²SCAN+rVV10's value. RPBE, without dispersion, has the same sign as r²SCAN+rVV10."}, {"quantity": "energy of the vacancy's healing", "definition": "[the surface without its Al atom and 3 F] → [the surface without its Al atom and 3 F, with its other metal atoms free to change sites]", "eV": {"HSE06-D3(BJ)": -0.72, "rev-vdW-DF2": -0.57, "RPBE": -0.14, "ωB97M-V": -0.73}}, {"quantity": "dimerisation energy of the product", "definition": "2 AlF₂(C₂H₅) → (AlF₂(C₂H₅))₂", "eV": {"r²SCAN+rVV10": -2.17, "HSE06-D3(BJ)": -2.0, "rev-vdW-DF2": -1.84, "RPBE": -1.44, "ωB97M-V": -2.04}, "agreement": "The 4 methods with dispersion agree on the sign, and span 0.33 eV, or 15% of r²SCAN+rVV10's value. RPBE, without dispersion, has the same sign as r²SCAN+rVV10."}, {"quantity": "energy to take up the last ligand from another reagent", "definition": "[the starting surface] + Zn(C₂H₅)₂ → [the surface with 1 C₂H₅ on its Al atom and 1 F fewer] + ZnF(C₂H₅)", "eV": {"r²SCAN+rVV10": 0.87, "HSE06-D3(BJ)": 0.77, "rev-vdW-DF2": 0.78, "RPBE": 1.04, "ωB97M-V": 0.8}, "agreement": "The 4 methods with dispersion agree on the sign, and span 0.10 eV, or 11% of r²SCAN+rVV10's value. RPBE, without dispersion, has the same sign as r²SCAN+rVV10."}, {"quantity": "energy of the whole removal from this site by that reagent", "definition": "[the starting surface] + Zn(C₂H₅)₂ → [the surface without its Al atom and 3 F] + AlF₂(C₂H₅) + ZnF(C₂H₅)", "eV": {"r²SCAN+rVV10": 6.12, "HSE06-D3(BJ)": 5.75, "rev-vdW-DF2": 5.08, "RPBE": 3.26, "ωB97M-V": 5.94}, "agreement": "The 4 methods with dispersion agree on the sign, and span 1.04 eV, or 17% of r²SCAN+rVV10's value. RPBE, without dispersion, has the same sign as r²SCAN+rVV10."}], "notes": ["Around the vacancy, 1 of the surface's own O has changed site. That state's energy includes this, on which the methods can differ much.", "The energies of leaving and removal are to the vacancy at the atom's own site. Adding the energy of healing gives them once its neighbours have moved."], "states": {"about": "All of these are r²SCAN+rVV10's, unless a key names another method. An atom's number is its place in the cell, and a bonded neighbour is any atom within about 1.3 times the sum of the covalent radii. A slab's gap and edges are those of the whole thin slab at its k-points, surface states and underside included, so they aren't the material's own. Where a molecule has no bound empty level, its LUMO is a state of its box. The dipole is the whole cell's, and is positive where its positive end is on top. Numbers differ from state to state. Positions are those of the reacting atom, its ligands and their bonded neighbours, or of the atoms around a vacancy, with the vacuum along +z.", "each": [{"state": "the starting surface", "formula": "Al₃₆O₃₆F₃₆", "other_starts_relaxed_by_dft_lie_higher_by_eV": [0.05, 0.17, 0.21], "bonded_neighbours_Å": {"Al1": "F51 1.67, F59 1.93, F38 1.97, F57 2.10, O92 1.83, O83 1.92"}, "bonds_that_tie_it_to_the_surface_Å": {"Al1": [1.83, 1.92, 1.93, 1.97, 2.1]}, "bader_charges_e": {"Al1": 2.63}, "gap_eV": {"r²SCAN+rVV10": 4.72, "HSE06-D3(BJ)": 5.81}, "band_edges_from_the_vacuum_eV": {"r²SCAN+rVV10": {"highest_filled": -8.17, "lowest_empty": -3.46}, "HSE06-D3(BJ)": {"highest_filled": -9.03, "lowest_empty": -3.23}}, "dipole_e_Å": -0.18, "positions_Å": "Al1 8.30 4.44 13.32; F38 10.25 4.76 13.24; F51 8.59 3.05 14.20; F57 8.59 6.01 14.68; F59 6.50 4.71 13.95; O83 7.48 3.70 11.75; O92 8.21 5.95 12.31"}, {"state": "the surface with 1 C₂H₅ on its Al atom and 1 F fewer", "formula": "Al₃₆C₂H₅O₃₆F₃₅", "other_starts_relaxed_by_dft_lie_higher_by_eV": [0.07, 0.07, 0.42, 0.47, 0.47, 0.7, 1.07], "bonded_neighbours_Å": {"Al1": "O91 1.83, O82 1.89, C108 1.95, F58 1.95, F38 2.08"}, "bonds_that_tie_it_to_the_surface_Å": {"Al1": [1.83, 1.89, 1.95, 2.08]}, "ligands'_bonds_to_metal_atoms_Å": ["C₂H₅: C108–Al1 1.95"], "rise_from_its_starting_place_Å": -0.03, "bader_charges_e": {"Al1": 2.53, "C108": -0.64, "sum over the ligands": -0.72}, "gap_eV": {"r²SCAN+rVV10": 4.28, "HSE06-D3(BJ)": 5.2}, "band_edges_from_the_vacuum_eV": {"r²SCAN+rVV10": {"highest_filled": -7.61, "lowest_empty": -3.33}, "HSE06-D3(BJ)": {"highest_filled": -8.29, "lowest_empty": -3.1}}, "dipole_e_Å": -0.1, "positions_Å": "Al1 8.29 4.36 13.30; F38 10.31 4.85 13.30; F58 6.51 4.79 13.99; O82 7.46 3.68 11.74; O91 8.22 5.91 12.34; C108 8.74 3.00 14.63; C109 9.14 3.54 16.00; H110 9.57 2.40 14.22; H111 7.89 2.32 14.75; H112 9.39 2.74 16.70; H113 8.34 4.13 16.45; H114 10.01 4.20 15.93"}, {"state": "C₂H₆", "formula": "C₂H₆", "bonded_neighbours_Å": {"H1": "C2 1.09"}, "bader_charges_e": {"H1": -0.02, "C2": 0.06}}, {"state": "HF", "formula": "HF", "bonded_neighbours_Å": {"H1": "F2 0.92"}, "bader_charges_e": {"H1": 0.72, "F2": -0.72}}, {"state": "the surface without its Al atom and 3 F", "formula": "Al₃₅O₃₆F₃₃", "other_starts_relaxed_by_dft_lie_higher_by_eV": [0.07, 0.2, 0.29, 0.48], "bonded_neighbours_Å": {"F53": "Al2 1.87, Al7 2.02, Al22 2.11", "F55": "Al20 1.65", "O79": "Al6 1.68, Al22 1.73", "F37": "Al30 1.81, Al2 2.04", "Al22": "O79 1.73, O78 1.76, O81 1.82, O70 1.88, F53 2.11", "Al2": "O77 1.79, O100 1.83, O98 1.85, F53 1.87, F37 2.04", "Al30": "O94 1.76, O83 1.76, F37 1.81, F41 1.97, F54 2.11", "Al7": "O77 1.74, O97 1.76, O70 1.77, O83 1.82, F53 2.02"}, "gap_eV": {"r²SCAN+rVV10": 4.29, "HSE06-D3(BJ)": 5.41}, "dipole_e_Å": -0.19, "positions_Å": "Al2 20.20 7.27 13.61; Al7 21.09 7.03 10.95; Al22 18.78 5.18 10.91; Al30 23.31 5.81 12.74; F37 21.96 6.26 13.87; F53 20.14 5.91 12.34; F55 18.23 4.63 14.16; O79 19.24 3.65 11.57"}, {"state": "AlF₂(C₂H₅)", "formula": "AlC₂H₅F₂", "bonded_neighbours_Å": {"Al1": "F3 1.64, F2 1.64, C4 1.93"}, "bader_charges_e": {"Al1": 2.48, "F2": -0.88, "F3": -0.89, "C4": -0.73}, "homo_lumo_gap_eV": {"r²SCAN+rVV10": 6.34, "HSE06-D3(BJ)": 6.93}, "positions_Å": "Al1 7.35 7.19 7.50; F2 8.17 7.42 6.09; F3 6.20 6.01 7.50; C4 7.72 8.26 9.07; C5 8.85 9.29 8.90; H6 7.95 7.57 9.89; H7 6.79 8.75 9.37; H8 8.62 10.00 8.11; H9 9.79 8.82 8.64; H10 9.01 9.86 9.82"}, {"state": "AlF₃", "formula": "AlF₃", "bonded_neighbours_Å": {"Al1": "F4 1.63, F3 1.63, F2 1.63"}, "bader_charges_e": {"Al1": 2.6, "F4": -0.87}}, {"state": "the surface without its Al atom and 3 F, with its other metal atoms free to change sites", "formula": "Al₃₅O₃₆F₃₃", "other_starts_relaxed_by_dft_lie_higher_by_eV": [0.17, 0.2, 0.35, 0.63, 0.95, 1.04], "bonded_neighbours_Å": {"Al34": "F50 1.65, O79 1.75, O88 1.78, O98 1.83", "F50": "Al34 1.65", "O88": "Al34 1.78, Al7 1.92, Al2 2.00, Al22 2.03", "O79": "Al34 1.75, Al6 1.76, Al22 1.91", "Al2": "O77 1.76, O98 1.86, O88 2.00, F54 1.80, F37 1.88", "F37": "Al30 1.85, Al2 1.88", "Al20": "F40 1.66, O81 1.78, O86 1.79, O98 1.84", "Al30": "O83 1.74, O94 1.74, F37 1.85, F41 1.93, F55 2.10"}, "gap_eV": {"r²SCAN+rVV10": 4.68, "HSE06-D3(BJ)": 5.76}, "dipole_e_Å": -0.18}, {"state": "(AlF₂(C₂H₅))₂", "formula": "Al₂C₄H₁₀F₄", "other_starts_relaxed_by_dft_lie_higher_by_eV": [0.05], "bonded_neighbours_Å": {"Al1": "F3 1.65, F12 1.81, F2 1.81, C4 1.93", "Al11": "F13 1.65, F2 1.81, F12 1.81, C14 1.93"}, "bader_charges_e": {"Al1": 2.52, "Al11": 2.52, "F13": -0.88, "C14": -0.72}}, {"state": "Zn(C₂H₅)₂", "formula": "ZnC₄H₁₀", "bonded_neighbours_Å": {"Zn1": "C2 1.93, C9 1.93"}, "bader_charges_e": {"Zn1": 0.78, "C9": -0.31}}, {"state": "ZnF(C₂H₅)", "formula": "ZnC₂H₅F", "bonded_neighbours_Å": {"Zn1": "F2 1.74, C3 1.90"}, "bader_charges_e": {"Zn1": 0.99, "F2": -0.72, "C3": -0.27}}]}, "run_times": ["r²SCAN+rVV10 relaxation in our DFT code, with the learned potential PET-MAD choosing the steps, 24 runs (104 to 114 atoms): 40 to 246 s each on 16 vCPUs (AMD EPYC, AMD EPYC 9755, Intel Xeon, Intel Xeon 6975P-C).", "r²SCAN+rVV10 single point in our DFT code, with a search for lower electronic states, 24 runs (104 to 114 atoms): 45 to 262 s each on 16 vCPUs (AMD EPYC, AMD EPYC 9755, Intel Xeon).", "search for low forms with the learned potential PET-MAD and D3(BJ), 9 runs (104 to 114 atoms): 757 to 4,035 s each on 16 vCPUs (AMD EPYC, Intel Xeon).", "search for low forms with the learned potential PET-MAD and D3(BJ) (108 atoms): 3,454 s on 32 vCPUs (AMD EPYC).", "rev-vdW-DF2 single point in our DFT code, with a search for lower electronic states, 4 runs (104 to 114 atoms): 74 to 80 s each on 16 vCPUs (AMD EPYC 9755).", "RPBE single point in our DFT code, with a search for lower electronic states, 4 runs (104 to 114 atoms): 40 to 60 s each on 16 vCPUs (AMD EPYC 9755).", "HSE06-D3(BJ) single point in our DFT code, with a search for lower electronic states, 4 runs (104 to 114 atoms): 12 to 19 s each on one H100.", "ωB97M-V single point in our DFT code, with a search for lower electronic states, 4 runs (104 to 114 atoms): 28 to 35 s each on one H100.", "search for a molecule's low forms with the learned potential OrbMol-v2, 7 runs (2 to 19 atoms): 11 to 112 s each on 8 vCPUs (AMD EPYC, Intel Xeon).", "r²SCAN+rVV10 relaxation of a molecule in our DFT code, with the learned potential OrbMol-v2 choosing the steps, 8 runs (2 to 20 atoms): 12 to 77 s each on 16 vCPUs (AMD EPYC, Intel Xeon).", "r²SCAN+rVV10 single point of a molecule in our DFT code, with a search for lower electronic states, 6 runs (2 to 15 atoms): 29 to 118 s each on 8 vCPUs (AMD EPYC, AMD EPYC 9755).", "rev-vdW-DF2 single point of a molecule in our DFT code, with a search for lower electronic states, 6 runs (2 to 15 atoms): 18 to 62 s each on 8 vCPUs (AMD EPYC, AMD EPYC 9755).", "RPBE single point of a molecule in our DFT code, with a search for lower electronic states, 6 runs (2 to 15 atoms): 9 to 29 s each on 8 vCPUs (AMD EPYC, AMD EPYC 9755).", "HSE06-D3(BJ) single point of a molecule in our DFT code, with a search for lower electronic states, 4 runs (2 to 10 atoms): 19 to 85 s each on 8 vCPUs (AMD EPYC, AMD EPYC 9755).", "ωB97M-V single point of a molecule in our DFT code, with a search for lower electronic states, 3 runs (2 to 8 atoms): 63 to 66 s each on 8 vCPUs (AMD EPYC).", "a run of our DFT code that needed more memory (10 atoms): 163 s on 8 vCPUs (Intel Xeon).", "ωB97M-V single point of a molecule in our DFT code, with a search for lower electronic states, 2 runs (10 to 20 atoms): 92 to 165 s each on 16 vCPUs (Intel Xeon).", "r²SCAN+rVV10 single point of a molecule in our DFT code, with a search for lower electronic states, 2 runs (20 atoms): 68 s each on 16 vCPUs (Intel Xeon).", "rev-vdW-DF2 single point of a molecule in our DFT code, with a search for lower electronic states (20 atoms): 33 s on 16 vCPUs (AMD EPYC).", "RPBE single point of a molecule in our DFT code, with a search for lower electronic states (20 atoms): 18 s on 16 vCPUs (AMD EPYC).", "HSE06-D3(BJ) single point of a molecule in our DFT code, with a search for lower electronic states (20 atoms): 99 s on 16 vCPUs (AMD EPYC 9755).", "HSE06-D3(BJ) single point of a molecule in our DFT code, with a search for lower electronic states, 2 runs (9 to 15 atoms): 10 to 13 s each on one H200.", "ωB97M-V single point of a molecule in our DFT code, with a search for lower electronic states, 2 runs (9 to 15 atoms): 15 to 20 s each on one H200."]}